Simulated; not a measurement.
{"title": "Selective deposition: MoCl₅ [molybdenum pentachloride] on a layer of the inhibitor pyrrole on bare Mo(110)", "layer": {"each_molecule_binds_by": "pyrrole → C₄H₄N* + ½ H₂", "molecules_in_the_full_cell": 7, "molecules_per_nm2": 4.6, "note": "The layer is taken as given here, whether or not it would form and last at a process's temperature."}, "notation": "A star marks what is bound to the surface, and an inhibitor's group is written as its formula in square brackets.", "series": [{"series": "Selective deposition: MoCl₅ [molybdenum pentachloride] on a layer of pyrrole on each surface", "what_changes": "the surface"}, {"series": "Selective deposition: each precursor on a layer of pyrrole on bare Mo(110)", "what_changes": "the precursor"}, {"series": "Selective deposition: MoCl₅ [molybdenum pentachloride] on a layer of each inhibitor on bare Mo(110)", "what_changes": "the inhibitor"}], "method": {"slab": "The slab was cut from the bulk crystal, with 4 atomic layers. The lowest 2 are held at the bulk's places. Its pattern was then repeated in a wider cell. Learned potentials proposed the layer's packing. For this record DFT relaxed all but the 44 held atoms of the slab's 151 (Mo₈₈C₂₈H₂₈N₇), in a periodic cell of 12.96 by 13.34 Å at 117° (1.54 nm²) that is 27.5 Å high. Those atoms and that height are the full layer's.", "dft": "Plane-wave PAW DFT, with a cutoff of 510 eV (around which the plane waves fade out), a 2×2 mesh of k-points shifted from Γ by 0.5 and 0.5 of a step, Gaussian smearing of 0.2 eV and a dipole correction. Each gas is one molecule in a box, at the same cutoff. Structures were converged on r²SCAN+rVV10's own forces, to 0.05 eV/Å, or at worst 0.1, unless a doubt says otherwise, by our optimiser, in which a learned potential only chooses the next point. Each energy is then a single point with a search for lower electronic states, magnetic ones included. The values in optB88-vdW and rev-vdW-DF2 are such single points on r²SCAN+rVV10's structures, and not those methods' own minima or saddles.", "search": "The structures were proposed by the potential PET-MAD (PET-MAD-S 1.6, learned from r²SCAN without spin), with D3(BJ) added. For binding, the whole precursor was dropped on the layer from up to 32 starts, and the lowest were briefly annealed with the layer. A reaction's own start counts as bound too, unless the potential's way in to it has a hump that would hinder it. A lower start behind such a hump is noted, or listed as a reaction if it binds by over 1.8 eV. Each search's energies count from the lowest, in DFT, of a few forms of the layer alone, among them any lower one that it had itself made. These reactions were searched, unless a note says otherwise: the sort that is fastest on the clean face and up to two others, at the roomiest places that the layer leaves, and the likeliest of a few sorts of attack on the inhibitor. For each, the precursor was lowered into the layer from up to 32 starts, held with its bonds half made, and annealed. The lowest structures were climbed to saddles, or scanned along those bonds. Where the top was low, the precursor was also drawn back out by stages, to look for a higher point on its way in. DFT then converged the best path's top and its products, but didn't follow the path between them. A saddle has a negative curvature in DFT along the reacting bonds, and may have soft unstable motions besides. Where none was reached, the top is a structure that springs held, without the springs' energy, which can lie above or below the true saddle. Where the way in has a top too, the values are for the one whose free energy at 500 K is estimated to be higher, and each rate takes whichever is higher by its own method and temperature. A second learned potential also annealed some of the best structures, and its structure is used where DFT found that clearly lower. A lower pose or path, or another reaction altogether, may exist.", "warnings": "The optimiser's points go through the program's interface for dynamics, which can warn of a trajectory's energy whenever the search jumps to an unrelated structure. A real change of electronic state at a given structure shows against its single point, and is then listed as a doubt.", "states": "All of these are r²SCAN+rVV10's, unless a key names another method. An atom's number is its place in the cell, and a bonded neighbour is any atom within about 1.3 times the sum of the covalent radii, which at a saddle can be a mere contact. Energies count from the surface before the step, with any arriving gas far away. Atoms' moments are Hirshfeld's. The dipole is the whole cell's, and is positive where its positive end is on top. The room above a site is the mean distance to the inhibitors' nearest heavy atom from points 1.5, 3 and 4.5 Å above it, each counted up to 6 Å. Positions are those of the precursor and the atoms that hold it, with the vacuum along +z.", "rates": "Rates are by transition-state theory, from each named method's energies on r²SCAN+rVV10's structures, with a value for each temperature. The spread is the range of the methods' logarithms. rev-vdW-DF2 and optB88-vdW are close kin, so their agreement shows little. Gases are ideal, with their translation, rigid rotation, symmetry number and spin. Vibrations from the clean face are r²SCAN+rVV10's harmonic ones for the same sort of state without the inhibitor, so they leave out any entropy that crowding takes. Estimated vibrations come from a rule of ours, which turns a gas's rigid motions into soft vibrations and is fitted to calculated ones, so their prefactors are only typical ones. On 919 calculated states, most of them outside that fit, it misses the free energy's thermal part by 12% on average (about 13-fold in a rate at 280 °C), and by far more with bulky ligands, so it's shifted to match a like calculated state where there is one. Every site is taken to cover 0.2 nm², to match the calculated one, to ignore its neighbours and to trap each molecule that strikes it while it's empty. Desorption follows from that by detailed balance. “At once” marks a constant over kT/h, about 10¹³ s⁻¹, where this theory fails and no spread is given. A reaction's rate is how fast an unreacted site is converted for good, if that were its only reaction. A product can fall back until its by-product leaves, or until a further step uses it up, which is assumed to take a second. Only the time that a site spends unreacted is counted, so a rate can exceed that step's. The rate includes the wait for a molecule, so it can't exceed the collisions, and methods that all reach that limit may still differ on the barrier. Tunnelling, other conformers and a weakly bound molecule's free gliding are left out, so the spread isn't the whole error. These are single steps on an ideal face, and not rates of growth."}, "known_errors": ["This method's transition states missed our check against measurements: r²SCAN+rVV10 put 18 of 19, mostly of small molecules on silicon and metals, lower against the gas than experiments do, and was off by 0.38 eV on average (76% of their mean size, or 3.7 decades in a rate at 250 °C), and rev-vdW-DF2 by 0.30 eV (59%). A second check judged r²SCAN+rVV10's mean errors by pass marks that we fixed beforehand. Its measurements are mostly of small molecules, and its desorptions mostly of weakly bound ones, near 200 K. The 55 free-energy barriers to desorption from metals were 22% off, mostly too high, which passes, but is no better than guessing one value for all (rev-vdW-DF2 was 30% off, mostly too low, and misses). Without Au and Ag r²SCAN+rVV10's error is 32%, which would miss. The 31 on bare oxides and graphite were 18% off, which passes (rev-vdW-DF2 was 29% off, and misses). The 20 prefactors of desorption were 1.5 decades off, mostly too high, which only just passes, but is no better than guessing one value for all. The 16 free-energy barriers to a first reaction on metals were 26% off, mostly too low, which misses (rev-vdW-DF2 was 26% off, mostly too low, and misses). The 14 free-energy barriers to a layer's decomposition on metals were 51% off, mostly too high, which misses, and is no better than guessing one value for all (rev-vdW-DF2 was 50% off, and misses). The worst was four times too high, in a perfect layer that left its fragments no free site, and 3 more layers gave no value. The 10 chances that a precursor reacts at a collision were 4.2 decades off, too high in 8, which misses, and is no better than guessing one value for all (rev-vdW-DF2 was 4.0 decades off, too high in 8, and misses). About half of those references are our estimates from the dose that saturates a face, whereas the calculation is for its best site. The 12 chances that H₂ or CH₄ reacts at a collision with a metal were 1.6 decades off, too high in 12, which passes (rev-vdW-DF2 was 1.0 decades off, too high in 10, and passes). The 43 full layers' densities were 27% off, which misses. On metals the outcome was right for 42 of 43 molecules that react on heating, and 18 of 27 that leave whole, which misses. Another 5 of its slowest cases hadn't ended. No rate was checked for a precursor of Mo, Ru or Hf, on a native oxide, or for any precursor on a layer.", "The layer is one packing in a small periodic cell, on an ideal slab, and a missing molecule repeats in every cell. A real layer has a range of gaps, and boundaries and dirt, and can spread aside to make room. A co-reactant can also change it, as by hydrolysing a silane's remaining ligands. So these numbers don't say whether a real film grows. No barrier in a layer has been checked against a measurement.", "Forty cases on layers were searched again, from another seed and with twice the effort. In r²SCAN+rVV10, 76 bound states moved by 0.06 eV on average (5% of the binding), and three were lower by 0.2 to 0.9 eV. 126 reactions' tops moved by 0.15 eV (13% of their mean distance from the gas's level): 12 were lower by 0.2 to 1.3 eV, and 14 higher by 0.2 to 1.0. So the fastest rate at 250 °C moved over a hundredfold on 17 of 75 faces. Both searches share their potentials and their rules for sites, and can miss the same path.", "Outside the rates, energies are electronic ones, extrapolated to no smearing, with no zero-point, thermal or entropy terms and no spin–orbit coupling. They hold for this slab and coverage, and the slab's size wasn't varied for this case.", "These are calculated steps on ideal slabs, and no forecast of whether or where a film grows, even where the methods agree. A rule that we built on such steps called 22 of 50 published cases of selective deposition rightly (44%), where always saying “no selectivity” gets 25."], "on_the_full_layer": {"the_layer_alone": {"room_above_the_roomiest_site_Å": 2.2, "work_function_eV": 3.5, "dipole_e_Å": 1.13}, "binding": {"doubts": ["Some of these results are doubtful; see the notes after them."], "value": {"quantity": "adsorption energy of the whole precursor, which is negative where it binds", "eV": {"r²SCAN+rVV10": -2.31, "optB88-vdW": -2.09, "rev-vdW-DF2": -1.85}, "agreement": "The slab's 3 methods with dispersion agree on the sign, and span 0.46 eV, or 20% of r²SCAN+rVV10's value."}, "held_by": "the charge that it has traded with the surface, with no bond or hydrogen bond, going by distances", "shortest_distances_Å": {"its Cl to an inhibitor's H": 2.58}, "height_of_its_Mo_above_the_undisturbed_layer's_highest_heavy_atom_Å": 1.1, "bader_charge_of_the_bound_molecule_e": -0.88, "notes_on_the_results": {"doubts": ["The bound precursor is partly or wholly an ion, with no bond to the face or the layer. Such ions repel, so this binding holds only for about one to a cell, and doesn't show that they would fill the sites. No hybrid checked that transfer of charge, which semilocal functionals tend to overstate."]}}, "reactions": [{"sort": "scission of its Mo–Cl bond", "equation": "MoCl₅ → MoCl₄* + Cl*"}, {"sort": "an attack at the N that anchors the inhibitor, with a ligand going to the face's Mo", "equation": "[C₄H₄N]* + MoCl₅ → Cl* + [C₄H₄N]MoCl₄*", "outcome": "DFT converged a saddle. On the way in between the inhibitors, the potential found no hump that lay above both its own top of the reaction and a level 1.1 eV under the gas.", "doubts": ["Some of these results are doubtful; see the notes after them."], "values": [{"quantity": "energy of the saddle, from the layer and the gas apart", "eV": {"r²SCAN+rVV10": -0.84, "optB88-vdW": -0.59, "rev-vdW-DF2": -0.38}, "agreement": "The slab's 3 methods with dispersion agree on the sign, and span 0.46 eV, or 55% of r²SCAN+rVV10's value."}, {"quantity": "barrier, from the bound precursor to the saddle", "eV": {"r²SCAN+rVV10": 1.47, "optB88-vdW": 1.49, "rev-vdW-DF2": 1.47}, "agreement": "The slab's 3 methods with dispersion span 0.02 eV, or 1% of r²SCAN+rVV10's value."}, {"quantity": "reaction energy with all the products on the surface, from the layer and the gas apart", "eV": {"r²SCAN+rVV10": -1.75, "optB88-vdW": -1.48, "rev-vdW-DF2": -1.32}, "agreement": "The slab's 3 methods with dispersion agree on the sign, and span 0.43 eV, or 25% of r²SCAN+rVV10's value."}], "states": [{"state": "the reaction's top", "energy_eV": -0.84, "lengths_Å": {"Mo152–N110": 2.31, "Mo152–Cl153": 2.52, "Cl153–Mo84": 3.41, "N110–Mo84": 2.2}, "height_of_its_Mo_above_the_undisturbed_layer's_highest_heavy_atom_Å": 0.1, "bonded_neighbours_Å": {"Mo84": "N110 2.20, C109 2.51, 10 Mo at 2.66 to 3.36", "N110": "C109 1.43, C111 1.43, Mo84 2.20, Mo152 2.31", "Mo152": "Cl157 2.28, Cl156 2.32, Cl154 2.39, Cl155 2.42, Cl153 2.52, N110 2.31", "Cl153": "Mo152 2.52"}, "bader_charges_e": {"Mo84": 0.45, "N110": -1.17, "Mo152": 1.92, "Cl153": -0.62}, "moments_muB": {"cell": 2.01, "Mo84": 0.01, "N110": 0.0, "Mo152": 1.64, "Cl153": 0.03}, "work_function_eV": 5.18, "dipole_e_Å": -0.29}, {"state": "the products on the surface", "energy_eV": -1.75, "lengths_Å": {"Mo152–N110": 1.93, "Mo152–Cl153": 3.87, "Cl153–Mo84": 2.46, "N110–Mo84": 3.07}, "height_of_its_Mo_above_the_undisturbed_layer's_highest_heavy_atom_Å": 0.3, "bonded_neighbours_Å": {"Mo84": "Cl153 2.46, 10 Mo at 2.52 to 3.24", "N110": "C111 1.44, C109 1.45, Mo152 1.93", "Mo152": "N110 1.93, Cl156 2.34, Cl157 2.34, Cl154 2.37, Cl155 2.41", "Cl153": "Mo79 2.42, Mo84 2.46, Mo83 2.65"}, "bader_charges_e": {"Mo84": 0.33, "N110": -1.08, "Mo152": 1.91, "Cl153": -0.58}, "moments_muB": {"cell": 1.76, "Mo84": 0.0, "N110": -0.05, "Mo152": 1.54, "Cl153": 0.0}, "work_function_eV": 5.11, "dipole_e_Å": -0.23}], "notes_on_the_results": {"doubts": ["Its saddle wasn't followed down to the reactants and the products."]}}], "note_on_the_rates": "They have each molecule wait as the bound ion, whose coverage isn't known. For the gas meeting an empty site, which is an upper limit, the fastest has a log10 rate of 4.1 per site per second at 250 °C in r²SCAN+rVV10.", "rates": {"celsius": [250, 400, 550], "gas_pressure_Pa": 10, "log10_collisions_with_a_site_per_second": [4.1, 4.1, 4.0], "the_whole_molecule": {"vibrations": "estimated", "entropy_of_adsorption_J_per_mol_K_at_400_C_and_1_bar": -172, "desorption": {"log10_prefactor_per_second_at_400_C": 16.8, "arrhenius_activation_energy_eV_at_400_C": {"r²SCAN+rVV10": 2.16, "rev-vdW-DF2": 1.7, "optB88-vdW": 1.94}, "log10_rate_constant_per_second": {"r²SCAN+rVV10": [-4.0, 0.6, 3.6], "rev-vdW-DF2": [0.4, 4.1, 6.4], "optB88-vdW": [-1.9, 2.3, 4.9], "spread": [4.4, 3.5, 2.8]}}, "log10_share_of_sites_taken_if_it_did_not_react": {"r²SCAN+rVV10": [0.0, 0.0, -0.1], "rev-vdW-DF2": [0.0, -0.3, -2.4], "optB88-vdW": [0.0, 0.0, -1.0], "spread": [0.0, 0.3, 2.3]}}, "reactions": [{"equation": "MoCl₅ → MoCl₄* + Cl*"}, {"equation": "[C₄H₄N]* + MoCl₅ → Cl* + [C₄H₄N]MoCl₄*, where the inhibitor's group is in square brackets", "note": "By r²SCAN+rVV10 at 250 °C its product mostly falls back, so its rate rests on the assumed further step, and would be higher if that is quicker.", "vibrations": "estimated", "over_its_transition_state_from_the_bound_molecule": {"log10_prefactor_per_second_at_400_C": 12.0, "log10_rate_constant_per_second": {"r²SCAN+rVV10": [-2.6, 0.6, 2.7], "rev-vdW-DF2": [-2.6, 0.6, 2.7], "optB88-vdW": [-2.9, 0.4, 2.5], "spread": [0.3, 0.2, 0.2]}}, "log10_rate_per_site_per_second_if_it_were_the_only_reaction": {"r²SCAN+rVV10": [-6.5, -5.3, -4.7], "rev-vdW-DF2": [-6.2, -5.4, -6.7], "optB88-vdW": [-7.0, -5.7, -5.8], "spread": [0.8, 0.4, 2.0]}}]}}, "on_the_layer_with_one_molecule_missing": {"the_layer_alone": {"room_above_the_roomiest_site_Å": 3.0, "work_function_eV": 3.76, "dipole_e_Å": 0.92}, "binding": {"doubts": ["Some of these results are doubtful; see the notes after them."], "value": {"quantity": "adsorption energy of the whole precursor, which is negative where it binds", "eV": {"r²SCAN+rVV10": -3.67, "optB88-vdW": -3.08, "rev-vdW-DF2": -2.95}, "agreement": "The slab's 3 methods with dispersion agree on the sign, and span 0.72 eV, or 20% of r²SCAN+rVV10's value."}, "held_by": "bonding of its Cl to the face's Mo and bonding of its Mo to an inhibitor's N", "shortest_distances_Å": {"its Cl to the face's Mo": 2.43, "its Mo to an inhibitor's N": 2.17}, "height_of_its_Mo_above_the_undisturbed_layer's_highest_heavy_atom_Å": -0.5, "bader_charge_of_the_bound_molecule_e": -1.18, "notes_on_the_results": {"doubts": ["The search moved inhibitors by up to 1.7 Å across the face, and the energies include that. No barrier to those moves was calculated, so the layer may block more than this shows."]}}, "reactions": [{"sort": "scission of its Mo–Cl bond", "equation": "MoCl₅ → MoCl₄* + Cl*", "outcome": "No barrier to the change of bonds was calculated, since in the learned potential this path's top lay over 0.4 eV under the gas, and the precursor didn't stay whole at its start.", "doubts": ["Some of these results are doubtful; see the notes after them."], "values": [{"quantity": "reaction energy with all the products on the surface, from the layer and the gas apart", "eV": {"r²SCAN+rVV10": -3.57, "optB88-vdW": -3.18, "rev-vdW-DF2": -2.88}, "agreement": "The slab's 3 methods with dispersion agree on the sign, and span 0.69 eV, or 19% of r²SCAN+rVV10's value."}], "states": [{"state": "the products on the surface", "energy_eV": -3.57, "lengths_Å": {"Mo143–Cl145": 2.68, "Mo143–Mo80": 3.95, "Cl145–Mo74": 3.35}, "height_of_its_Mo_above_the_undisturbed_layer's_highest_heavy_atom_Å": -0.7, "bonded_neighbours_Å": {"Mo74": "C93 2.38, 10 Mo at 2.58 to 3.15", "Mo80": "Cl145 2.50, 10 Mo at 2.63 to 3.18", "Mo143": "N92 2.14, Cl146 2.30, Cl144 2.33, Cl148 2.36, Cl145 2.68, Cl147 2.74", "Cl145": "Mo80 2.50, Mo70 2.63, Mo143 2.68"}, "bader_charges_e": {"Mo74": 0.18, "Mo80": 0.2, "Mo143": 1.73, "Cl145": -0.66}, "moments_muB": {"cell": 2.53, "Mo74": 0.0, "Mo80": -0.04, "Mo143": 2.13, "Cl145": 0.03}, "work_function_eV": 5.01, "dipole_e_Å": -0.15}], "positions_Å": {"the products on the surface": "Mo70 3.45 5.90 12.61; Mo74 0.77 5.47 12.54; Mo80 2.98 3.23 12.60; Mo81 2.65 0.61 12.62; Mo86 -0.01 -0.01 12.63; N92 0.04 3.28 14.74; Mo143 1.50 2.85 16.24; Cl144 1.17 4.86 17.37; Cl145 3.06 4.46 14.77; Cl146 0.02 1.77 17.63; Cl147 1.47 0.51 14.82; Cl148 3.41 2.02 17.37"}, "notes_on_the_results": {"doubts": ["The search moved inhibitors by up to 2.4 Å across the face, and the energies include that. No barrier to those moves was calculated, so the layer may block more than this shows.", "Bonds that the equation doesn't show have changed in the products on the surface (Mo143–Cl147 parted), and its energy includes that."]}}, {"sort": "the reaction of a pose as DFT relaxed it", "equation": "MoCl₅ → its products* (Mo–Cl parted)", "outcome": "A pose that the learned potential had reached from the gas, with springs keeping the precursor whole, reacted as DFT relaxed it. No barrier before that pose was searched for.", "doubts": ["Some of these results are doubtful; see the notes after them."], "values": [{"quantity": "reaction energy with all the products on the surface, from the layer and the gas apart", "eV": {"r²SCAN+rVV10": -2.72, "optB88-vdW": -2.19, "rev-vdW-DF2": -2.05}, "agreement": "The slab's 3 methods with dispersion agree on the sign, and span 0.67 eV, or 25% of r²SCAN+rVV10's value."}], "states": [{"state": "the products on the surface", "energy_eV": -2.72, "height_of_its_Mo_above_the_undisturbed_layer's_highest_heavy_atom_Å": 0.9, "bonded_neighbours_Å": {"Mo143": "Cl147 2.26, Cl148 2.27, Cl145 2.33, Cl146 2.34"}, "bader_charges_e": {"Mo143": 1.7}, "moments_muB": {"cell": 2.61, "Mo143": 2.09}, "work_function_eV": 4.81, "dipole_e_Å": 0.02}], "notes_on_the_results": {"doubts": ["Its product has a MoCl₄ with no bond to the face or the layer. Whether that would stay wasn't calculated.", "The search moved inhibitors by up to 2.1 Å across the face, and the energies include that. No barrier to those moves was calculated, so the layer may block more than this shows."]}}], "not_searched": ["No further reaction was searched, since in the learned potential the precursor reacts freely with the face itself."], "note_on_the_rates": "The bound precursor hardly leaves at these temperatures, so its metal is taken up however slowly it then reacts.", "rates": {"celsius": [250, 400, 550], "gas_pressure_Pa": 10, "log10_collisions_with_a_site_per_second": [4.1, 4.1, 4.0], "the_whole_molecule": {"vibrations": "estimated", "entropy_of_adsorption_J_per_mol_K_at_400_C_and_1_bar": -195, "desorption": {"log10_prefactor_per_second_at_400_C": 18.1, "arrhenius_activation_energy_eV_at_400_C": {"r²SCAN+rVV10": 3.54, "rev-vdW-DF2": 2.81, "optB88-vdW": 2.94}, "log10_rate_constant_per_second": {"r²SCAN+rVV10": [-16.0, -8.4, -3.6], "rev-vdW-DF2": [-9.1, -3.0, 0.8], "optB88-vdW": [-10.3, -3.9, 0.1], "spread": [6.9, 5.4, 4.4]}}, "log10_share_of_sites_taken_if_it_did_not_react": {"r²SCAN+rVV10": [0.0, 0.0, 0.0], "rev-vdW-DF2": [0.0, 0.0, 0.0], "optB88-vdW": [0.0, 0.0, 0.0], "spread": [0.0, 0.0, 0.0]}}, "reactions": [{"equation": "MoCl₅ → MoCl₄* + Cl*", "note": "No barrier was found on the path to its product. By r²SCAN+rVV10 at 250 °C its product mostly falls back, so its rate rests on the assumed further step, and would be higher if that is quicker, as when its parts move apart on the metal or one of them desorbs.", "vibrations": "from the clean face and estimated", "log10_rate_of_first_reaching_its_product_per_site_per_second": {"r²SCAN+rVV10": [4.1, 4.1, 4.0], "rev-vdW-DF2": [4.1, 4.1, 4.0], "optB88-vdW": [4.1, 4.1, 4.0], "spread": [0.0, 0.0, 0.0]}, "log10_rate_per_site_per_second_if_it_were_the_only_reaction": {"r²SCAN+rVV10": [-1.0, -0.8, -0.6], "rev-vdW-DF2": [-0.6, -0.5, -0.4], "optB88-vdW": [1.0, 0.8, 0.6], "spread": [2.0, 1.6, 1.2]}}, {"equation": "MoCl₅ → its products* (Mo–Cl parted)", "note": "No barrier was found on the path to its product. By r²SCAN+rVV10 at 250 °C its product mostly falls back, so its rate rests on the assumed further step, and would be higher if that is quicker.", "vibrations": "estimated", "log10_rate_per_site_per_second_if_it_were_the_only_reaction": {"r²SCAN+rVV10": [-9.2, -7.1, -5.8], "rev-vdW-DF2": [-8.7, -6.7, -5.5], "optB88-vdW": [-8.6, -6.7, -5.4], "spread": [0.6, 0.4, 0.4]}}]}}, "run_times": ["annealing of the layer with the learned potential PET-MAD and D3(BJ), 2 runs (142 to 151 atoms): 292 to 348 s each on 16 vCPUs (AMD EPYC, Intel Xeon).", "search for the precursor's poses on the layer with the learned potential PET-MAD and D3(BJ), 2 runs (148 to 157 atoms): 581 to 623 s each on 16 vCPUs (AMD EPYC).", "search for the precursor's reaction in the layer with the learned potential PET-MAD and D3(BJ), 3 runs (148 to 157 atoms): 2,206 to 2,825 s each on 16 vCPUs (AMD EPYC, Intel Xeon).", "r²SCAN+rVV10 relaxation of a molecule in the DFT code, with the learned potential PET-MAD choosing the steps (6 atoms): 102 s on 8 vCPUs (AMD EPYC).", "r²SCAN+rVV10 single point of a molecule in the DFT code, with a search for lower electronic states (6 atoms): 49 s on 8 vCPUs (AMD EPYC).", "r²SCAN+rVV10 relaxation, with the learned potential PET-MAD choosing the steps, 9 runs (148 to 157 atoms): 863 to 2,634 s each on 32 vCPUs (AMD EPYC, Intel Xeon).", "anneals by molecular dynamics, and relaxations with a learned potential, and not DFT, 4 runs (148 to 157 atoms): 72 to 279 s each on one shared H100.", "r²SCAN+rVV10 single point, with a search for lower electronic states, 8 runs (148 to 157 atoms): 354 to 1,819 s each on 32 vCPUs (AMD EPYC, Intel Xeon).", "r²SCAN+rVV10 relaxation, with the learned potential PET-MAD choosing the steps, 3 runs (142 to 151 atoms): 85 to 491 s each on 16 vCPUs (AMD EPYC, Intel Xeon).", "r²SCAN+rVV10 single point, with a search for lower electronic states, 2 runs (142 to 151 atoms): 1,289 to 2,347 s each on 16 vCPUs (Intel Xeon).", "r²SCAN+rVV10 held relaxation, with the learned potential PET-MAD choosing the steps (157 atoms): 1,949 s on 32 vCPUs (Intel Xeon).", "r²SCAN+rVV10 search for a saddle in the DFT code, with the learned potential PET-MAD choosing the steps, 2 runs (157 atoms): 945 to 5,223 s each on 32 vCPUs (Intel Xeon).", "rev-vdW-DF2 single point, with a search for lower electronic states, 2 runs (142 to 151 atoms): 421 to 592 s each on 16 vCPUs (AMD EPYC, Intel Xeon).", "optB88-vdW single point, with a search for lower electronic states, 2 runs (142 to 151 atoms): 426 to 529 s each on 16 vCPUs (AMD EPYC).", "rev-vdW-DF2 single point of a molecule in the DFT code, with a search for lower electronic states (6 atoms): 35 s on 8 vCPUs (AMD EPYC).", "optB88-vdW single point of a molecule in the DFT code, with a search for lower electronic states (6 atoms): 52 s on 8 vCPUs (AMD EPYC).", "rev-vdW-DF2 single point, with a search for lower electronic states, 8 runs (148 to 157 atoms): 202 to 1,167 s each on 32 vCPUs (AMD EPYC, Intel Xeon).", "optB88-vdW single point, with a search for lower electronic states, 8 runs (148 to 157 atoms): 254 to 735 s each on 32 vCPUs (AMD EPYC, Intel Xeon)."]}